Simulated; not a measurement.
{"formula": "SrZnSn3", "space_group": "I4mm", "property": "relaxed structure and formation energy", "method": {"name": "r²SCAN", "program": "dft", "known_error": "On alloys and other crystals with few anions or none in our tests, it missed measured formation enthalpies by 0.05 eV per atom and volumes by 1.5% on average. Its competing phases and elements may have used any of our builds. Put on one zero, their energies agreed within 0.13 meV per atom in nine of ten, but about one magnetic run in fifty ended in another state."}, "notes": ["A learned potential took the relaxation's first steps, and DFT finished it. No distortion of lower symmetry was looked for, except any that an order of spins or orbitals brings, so the crystal may be unstable against one.", "The values with spin–orbit coupling rest on a further run, with no atom moved. All the others leave it out.", "The hull is built from a list of measured and predicted phases of these elements, in the same method. Most of those were relaxed by a learned potential and then loosely by DFT, which in a few left the potential's cell as it was.", "The states at the Fermi level are averaged over about 0.1 eV.", "A label such as Sn1 counts that element's sites, in the structure's order.", "The formation energy is relative to fcc Sr (ferromagnetic in r²SCAN, unlike the real metal; the moments lower that metal by about 8 meV per Sr atom), hcp Zn and grey Sn.", "Our list of phases has no other structure of this formula, so none was compared.", "r²SCAN puts grey tin, the reference for Sn, about 0.1 eV per atom too far below white tin, the metal (against the real difference in Mehl et al., arXiv:2010.07168). So a metal's formation energy can be about 0.1 eV too high for each Sn atom, as our fit to measured intermetallics also finds, with a wide scatter. That changes its energy above the hull only where elemental Sn is a competing phase."], "values": {"formation_energy_eV_per_atom": -0.293, "energy_above_hull_meV_per_atom": 89, "cohesive_energy_eV_per_atom": 2.9, "band_gap_eV": 0.0, "states_at_fermi_level_per_eV_per_atom": 0.35, "unenhanced_sommerfeld_coefficient_mJ_per_K2_per_mol_of_atoms": 0.82, "density_g_per_cm3": 6.09, "volume_Å3_per_atom": 27.75, "magnetic_order": "none", "formation_energy_with_spin_orbit_eV_per_atom": -0.292, "band_gap_with_spin_orbit_eV": 0.0, "states_at_fermi_level_with_spin_orbit_per_eV_per_atom": 0.34, "dimensions_of_bonding": 3, "is_polar": true, "nearest_neighbours_Å": {"Zn–Sn": 2.65, "Sr–Sn": 3.67}, "neighbours": {"Sr": "12 Sn (4 at 3.67, 4 at 3.68 and 4 at 3.79 Å) and 5 Zn (1 at 3.69 and 4 at 3.96 Å) [1 more Sn at 4.18 Å]", "Zn": "5 Sn (1 at 2.65 and 4 at 2.78 Å) and 5 Sr (1 at 3.69 and 4 at 3.96 Å)", "Sn1": "1 Zn at 2.65 Å, 4 Sn at 3.00 Å and 4 Sr at 3.79 Å [1 more Sr at 4.18 Å]", "Sn2": "2 Zn at 2.78 Å, 2 Sn at 3.00 Å and 4 Sr (2 at 3.67 and 2 at 3.68 Å) [4 more Sn at 3.63 Å]"}, "lowest_mixture_of_other_formulas": [{"formula": "SrZn2Sn2", "space_group": "P2_1/m", "share_of_atoms": 0.5, "formation_energy_eV_per_atom": -0.401, "structure_is_from": "the Materials Project"}, {"formula": "SrSn2", "space_group": "P6_3mc", "share_of_atoms": 0.3, "formation_energy_eV_per_atom": -0.604, "structure_is_by_analogy": true}, {"formula": "Sn", "share_of_atoms": 0.2}], "energy_above_that_mixture_meV_per_atom": 89}, "structure": {"cell": {"a": 5.137, "c": 10.516}, "sites": [["Sr", "2a", 0, 0, 0], ["Zn", "2a", 0, 0, 0.351], ["Sn", "2a", 0, 0, 0.6026], ["Sn", "4b", 0, 0.5, 0.2501]], "relaxed_in": "r²SCAN", "before_relaxation": {"source": "a calculated one from the Alexandria database", "space_group": "I4mm", "cell": {"a": 5.173, "c": 10.615}, "sites": [["Sr", "2a", 0, 0, 0], ["Zn", "2a", 0, 0, 0.3527], ["Sn", "2a", 0, 0, 0.6029], ["Sn", "4b", 0, 0.5, 0.2496]]}}, "notes_on_the_results": {"notes": ["No moments survive from a start with parallel spins."]}, "run_times": {"relaxation_and_ground_state": ["The learned potential PET-MAD, first guess at the structure, which DFT may not use (5 atoms): 10 s on 4 vCPUs (AMD EPYC).", "r²SCAN single point, 4 runs (5 atoms): from 6 s (75 k-points, spin-polarised) to 13 s (600 k-points) on 4 vCPUs (AMD EPYC), summing to 34 s.", "r²SCAN relaxation, 2 runs (5 atoms): 17 s (288 k-points, 6 steps) and 21 s (600 k-points, 5 steps) on 4 vCPUs (AMD EPYC).", "r²SCAN single point with band energies (5 atoms, 400 k-points, bands at 153 k-points): 20 s on 4 vCPUs (AMD EPYC).", "r²SCAN single point with density of states (5 atoms, 147 k-points, 1,176-point k-mesh for the density of states): 16 s on 4 vCPUs (AMD EPYC).", "r²SCAN+SOC single point with density of states (5 atoms, 147 k-points, 1,176-point k-mesh for the density of states): 19 s on 16 vCPUs (AMD EPYC).", "Together these used 13 vCPU-minutes."]}}